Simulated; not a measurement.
{"formula": "ZrCrGe2", "space_group": "Pbam", "property": "relaxed structure and formation energy", "method": {"name": "r²SCAN", "program": "dft", "known_error": "On magnetic metals in our tests, it missed measured formation enthalpies by 0.08 eV per atom and volumes by 2% on average. Its competing phases and elements may have used any of our builds. Put on one zero, their energies agreed within 0.13 meV per atom in nine of ten, but about one magnetic run in fifty ended in another state."}, "notes": ["A learned potential took the relaxation's first steps, and DFT finished it. No distortion of lower symmetry was looked for, except any that an order of spins or orbitals brings, so the crystal may be unstable against one.", "The hull is built from a list of measured and predicted phases of these elements, in the same method. Most of those were relaxed by a learned potential and then loosely by DFT, which in a few left the potential's cell as it was.", "In our tests the cohesive energies of 22 transition metals missed by 0.4 eV per atom on average, and a compound carries its elements' errors in proportion.", "The states at the Fermi level are averaged over about 0.1 eV.", "A label such as Zr1 counts that element's sites, in the structure's order.", "The formation energy is relative to ω-Zr (lower in r²SCAN than its usual form), antiferromagnetic bcc Cr and diamond Ge.", "Our list of phases has no other structure of this formula, so none was compared.", "r²SCAN puts the magnetic metals Cr, Fe and Co too low in energy beside many of their compounds, so one that has been made can seem unstable, most of all where that element is among its competing phases. In our tests, the formation energies of CoSb, Co₂P, Zr₂Co, HfCo₂, FeGe, FeSi and Cr₃Si lay about 0.1 to 0.2 eV per atom above measured ones, but those of Pt's alloys with Cr or Fe (CrPt₃, FePt, FePt₃ and Fe₃Pt) lay about as far below.", "r²SCAN can give a metal moments that are too large, or that the real one lacks, and can choose the wrong order."], "caution": "Some of these results are doubtful; see the notes after them.", "values": {"formation_energy_eV_per_atom": -0.482, "energy_above_hull_meV_per_atom": 0, "cohesive_energy_eV_per_atom": 4.72, "band_gap_eV": 0.0, "states_at_fermi_level_per_eV_per_atom": 0.55, "unenhanced_sommerfeld_coefficient_mJ_per_K2_per_mol_of_atoms": 1.3, "density_g_per_cm3": 7.22, "volume_Å3_per_atom": 16.58, "magnetic_order": "antiferromagnetic", "kind_of_order_is_decided_in_this_method": true, "net_moment_μB_per_formula_unit": 0.0, "dimensions_of_bonding": 3, "is_polar": false, "nearest_neighbours_Å": {"Cr–Ge": 2.5, "Ge–Ge": 2.51, "Zr–Ge": 2.78}, "neighbours": {"Zr1": "7 Ge at 2.80 to 3.00 Å, 6 Cr (4 at 3.18 and 2 at 3.23 Å) and 4 Zr (2 at 3.44 and 2 at 3.46 Å)", "Zr2": "8 Ge at 2.78 to 2.97 Å, 4 Cr at 3.14 to 3.22 Å and 3 Zr (1 at 3.38, 1 at 3.44 and 1 at 3.46 Å)", "Cr1": "6 Ge (4 at 2.59 and 2 at 2.62 Å), 2 Cr at 2.65 Å and 4 Zr (2 at 3.17 and 2 at 3.18 Å) [distorted icosahedron]", "Cr2": "6 Ge at 2.50 to 2.61 Å, 1 Cr at 2.65 Å and 5 Zr at 3.14 to 3.23 Å [distorted icosahedron]", "Ge1": "2 Cr at 2.50 Å, 2 Ge at 2.53 and 3.07 Å and 6 Zr at 2.86 to 2.91 Å", "Ge2": "4 Cr at 2.59 Å, 5 Zr at 2.78 to 3.00 Å and 1 Ge at 3.07 Å", "Ge3": "2 Cr at 2.50 Å, 6 Ge (1 at 2.52 and 5 at 3.09 to 3.13 Å) and 4 Zr (2 at 2.92 and 2 at 2.97 Å)", "Ge4": "4 Cr at 2.59 Å, 2 Zr at 2.85 Å and 8 Ge at 3.09 to 3.26 Å", "Ge5": "1 Ge at 2.51 Å, 3 Cr (1 at 2.58, 1 at 2.61 and 1 at 2.62 Å) and 3 Zr (1 at 2.80 and 2 at 2.91 Å)"}, "lowest_mixture_of_other_formulas": [{"formula": "ZrGe2", "space_group": "Cmcm", "share_of_atoms": 0.75, "formation_energy_eV_per_atom": -0.625, "structure_is_from": "the Materials Project"}, {"formula": "Cr", "share_of_atoms": 0.25}], "energy_above_that_mixture_meV_per_atom": -13}, "structure": {"cell": {"a": 9.507, "b": 10.32, "c": 8.113}, "sites": [["Zr", "4g", 0.1678, 0.1816, 0], ["Zr", "8i", 0.1701, 0.4528, 0.2467], ["Cr", "4e", 0, 0, 0.2474], ["Cr", "8i", 0.0798, 0.7538, 0.2504], ["Ge", "4g", 0.0389, 0.6171, 0], ["Ge", "4g", 0.1348, 0.9006, 0], ["Ge", "4h", 0.0343, 0.6179, 0.5], ["Ge", "4h", 0.1296, 0.9037, 0.5], ["Ge", "8i", 0.1728, 0.1821, 0.345]], "relaxed_in": "r²SCAN", "before_relaxation": {"source": "a calculated one from the Materials Project", "space_group": "Pbam", "cell": {"a": 9.365, "b": 10.116, "c": 8.207}, "sites": [["Zr", "4g", 0.1662, 0.1794, 0], ["Zr", "8i", 0.1712, 0.4529, 0.2452], ["Cr", "4e", 0, 0, 0.2454], ["Cr", "8i", 0.0827, 0.7551, 0.2496], ["Ge", "4g", 0.0413, 0.6221, 0], ["Ge", "4g", 0.1316, 0.8983, 0], ["Ge", "4h", 0.0448, 0.6238, 0.5], ["Ge", "4h", 0.125, 0.9044, 0.5], ["Ge", "8i", 0.168, 0.1823, 0.3428]]}}, "notes_on_the_results": {"notes": ["The relaxed crystal is itself among the listed phases, one from the Materials Project, and the Materials Project or the COD lists a sample in its space group.", "In its magnetic order, a distortion shifts atoms by up to 0.01 Å, which is averaged out in the structure that is given."]}, "run_times": {"relaxation_and_ground_state": ["The learned potential PET-OMat, first guess at the structure, which DFT may not use (48 atoms): 9 s on 4 vCPUs (AMD EPYC).", "r²SCAN single point, 66 runs: from 22 s (48 atoms, 72 k-points, light settings) to 3.0 min (48 atoms, 72 k-points, spin-polarised, light settings) on 16 vCPUs (AMD EPYC), summing to 1.9 h.", "r²SCAN relaxation, 6 runs (spin-polarised): from 2.1 min (48 atoms, 54 k-points, 6 steps) to 4.2 min (96 atoms, 24 k-points, 6 steps) on 16 vCPUs (AMD EPYC), summing to 18 min.", "r²SCAN single point with band energies (96 atoms, 54 k-points, bands at 46 k-points, spin-polarised): 6.8 min on 16 vCPUs (AMD EPYC).", "Together these used 36 vCPU-hours."]}}